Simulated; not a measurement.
{"formula": "PdBr2", "space_group": "C2/c", "property": "lattice thermal conductivity", "of": {"temperature_K": 300}, "method": {"name": "the phonons' Boltzmann equation with three-phonon, four-phonon and isotope scattering, and wave-like tunnelling between branches, on forces from r²SCAN+rVV10", "program": "The DFT code, phono3py 4.13 and FourPhonon 1.3, with our own scripts for the force constants", "known_error": "In our test of r²SCAN+rVV10 near 300 K on 14 crystals of layers or chains, and none of molecules, it was typically a factor of 1.4 from the measured value, and mostly too high."}, "notes": ["The conductivity is a mean over directions, for the perfect lattice as it is at 0 K, whether or not that survives to this temperature.", "The force constants were fitted to the forces in 244 randomly displaced supercells, with Born charges found by perturbation theory with r²SCAN.", "Across weak bonds the value is the least sure: in three layered crystals, other random supercells moved it by 11 to 24%, and the ratio of the best direction to the worst by up to 37%.", "The strongest bonds set the cubic forces' share, which says little of a loosely held atom.", "The carriers' medians are weighted by the heat that each mode carries, and that of the free path needn't be the product of the other two. These medians follow whichever modes still carry the heat, so more scattering can raise them.", "The carriers' speed along a direction is only its part that way, and the figures that name no direction are of the mean.", "Branches are counted from the lowest at each wavevector.", "The phonons' mesh has 2,090 wavevectors, and a listed mode's share of the heat is that of all its equivalent wavevectors together. The modes nearest Γ also stand for the longer waves that the mesh misses, so their shares, and those of the lowest frequencies, depend on the mesh. The four-phonon rates are sampled at random, so the lifetime and share of a mode that is scattered mostly that way can be far off.", "Tunnelling between branches is in the conductivity, and is left out of the shares of the heat and of the medians.", "Wavevectors q are in the reciprocal axes of the conventional cell.", "The remaining notes are on the crystal's structure and ground state.", "A real form can lie above another if it is made at high pressure or temperature. DFT can also misrank two forms, as r²SCAN puts rutile above anatase, and hcp Co above bcc."], "caution": "The crystal's structure or ground state is in some doubt; see the notes after the results.", "structure": {"cell": {"a": 12.845, "b": 3.918, "c": 6.519, "beta": 101.43}, "sites": [["Pd", "4a", 0, 0, 0], ["Br", "8f", 0.1327, 0.188, 0.3019]], "relaxed_in": "r²SCAN+rVV10", "starting_structure": "a measured one from the Crystallography Open Database"}, "values": {"conductivity_W_per_m_K": 1.8, "conductivity_by_axis_W_per_m_K": {"a": 0.8, "b": 0.75, "c": 4.0}, "principal_conductivities_W_per_m_K": [0.68, 0.75, 4.0], "isotopically_pure_conductivity_W_per_m_K": 1.8, "conductivity_in_100_nm_grains_W_per_m_K": 1.6, "conductivity_by_axis_within_one_100_nm_grain_W_per_m_K": {"a": 0.67, "b": 0.66, "c": 3.6}, "frequency_below_which_heat_is_carried_in_100_nm_grains_cm-1": {"50%": 71, "90%": 114}, "percent_of_heat_by_the_lowest_three_branches_in_100_nm_grains": 41, "lattice_thermal_diffusivity_mm2_per_s": 1.2, "isochoric_heat_capacity_MJ_per_m3_K": 1.48, "heat_carriers": {"median_free_path_nm": 8.8, "median_speed_km_per_s": 1.3, "median_lifetime_ps": 6.3, "percent_of_heat_capacity_that_carries_half_the_heat": 7.2}, "heat_carriers_along_the_best_direction": {"median_speed_km_per_s": 1.2, "median_lifetime_ps": 5.8, "percent_of_heat_capacity_that_carries_half_the_heat": 6.1}, "heat_carriers_along_the_worst_direction": {"median_speed_km_per_s": 0.89, "median_lifetime_ps": 11, "percent_of_heat_capacity_that_carries_half_the_heat": 0.81}, "frequency_below_which_heat_is_carried_cm-1": {"50%": 69, "90%": 111}, "percent_of_heat_by_frequency_cm-1": {"0 to 20": 15, "20 to 40": 27, "40 to 60": 6, "60 to 80": 9, "80 to 100": 25, "100 to 120": 11, "120 to 140": 2, "140 to 160": 0, "over 160": 5}, "percent_of_heat_by_branch": {"1": 16, "2": 16, "3": 12, "4": 5, "5": 7, "6": 4, "7 to 18": 40}, "modes_that_carry_the_most_heat": [{"branch": 3, "at": "q = (0, 1/19, 1/11)", "equivalent_wavevectors": 4, "frequency_cm-1": 15, "speed_km_per_s": 2.4, "lifetime_ps": 30, "percent_of_heat": 0.8}, {"branch": 3, "at": "q = (1/5, 1/19, 0)", "equivalent_wavevectors": 4, "frequency_cm-1": 13, "speed_km_per_s": 2.0, "lifetime_ps": 35, "percent_of_heat": 0.7}, {"branch": 3, "at": "q = (0, 0, 1/11)", "equivalent_wavevectors": 2, "frequency_cm-1": 13, "speed_km_per_s": 2.7, "lifetime_ps": 34, "percent_of_heat": 0.6}, {"branch": 3, "at": "q = (1/5, 0, 0)", "equivalent_wavevectors": 2, "frequency_cm-1": 12, "speed_km_per_s": 2.3, "lifetime_ps": 33, "percent_of_heat": 0.5}, {"branch": 3, "at": "q = (0, 1/19, 0)", "equivalent_wavevectors": 2, "frequency_cm-1": 9, "speed_km_per_s": 1.9, "lifetime_ps": 50, "percent_of_heat": 0.5}, {"branch": 3, "at": "q = (1/5, 1/19, −1/11)", "equivalent_wavevectors": 4, "frequency_cm-1": 16, "speed_km_per_s": 2.1, "lifetime_ps": 20, "percent_of_heat": 0.4}, {"branch": 2, "at": "q = (1/5, 0, −1/11)", "equivalent_wavevectors": 2, "frequency_cm-1": 10, "speed_km_per_s": 1.5, "lifetime_ps": 60, "percent_of_heat": 0.4}, {"branch": 3, "at": "q = (1/5, 1/19, 1/11)", "equivalent_wavevectors": 4, "frequency_cm-1": 21, "speed_km_per_s": 2.3, "lifetime_ps": 18, "percent_of_heat": 0.4}], "heat_capacity_weighted_anharmonic_linewidth_percent_of_frequency": 1.8, "cubic_forces_at_classical_thermal_displacements_percent_of_harmonic": 20, "four_phonon_percent_of_heat_carrying_phonons_scattering": 21, "tunnelling_percent_of_conductivity": 4}, "ground_state": {"method": "r²SCAN+rVV10", "program": "dft", "energy_above_hull_meV_per_atom": 21, "magnetic_order": "none"}, "notes_on_the_results": {"notes": ["The direction of the lowest principal value lies along the normal to b and c.", "The conductivity would be 33% higher without four-phonon scattering, and 6% lower in the relaxation-time approximation.", "Our own correction for the longest sound waves, which phono3py's mesh samples poorly, gives 3% of the conductivity.", "The grains' walls are taken to scatter every phonon. The conductivity in grains includes 0.07 W/(m K) of tunnelling, which was calculated again with the walls' scattering added to the modes' widths. The values by axis within one grain include tunnelling.", "Tunnelling isn't calculated again for the mean values without four-phonon scattering and with one isotope of each element, but is held at 0.07 W/(m K).", "By the fitted force constants, the lowest optical mode at Γ is 28 cm⁻¹, moving the atoms mostly along b, with 100% of its kinetic energy on Br; and the lowest mode of the waves that double the cell, at the zone-boundary point q = (1, 0, 0), is 16 cm⁻¹, moving the atoms mostly along b, with 100% of its kinetic energy on Br. Under 40 cm⁻¹ the fit can be off by tens of cm⁻¹, and can hide a weak instability. A mode can be low because its atoms are heavy, so these shares needn't show which atom is held most loosely.", "A separate calculation of its harmonic spectrum, by frozen waves, found no imaginary mode at its own wavevectors.", "The remaining notes are on the crystal's structure and ground state.", "The crystal lies 21 meV per atom above another structure of this formula, one built by analogy with a form of PdI₂, in space group P2_1/c.", "In our tests on compounds of Rh, Ir, Pd, Pt or Au with oxygen or a halogen, so narrow a gap in r²SCAN+rVV10 was typically 45 to 65% narrower than HSE06's, which may itself be too wide."]}, "run_times": {"this_property": ["Drawing of randomly displaced supercells: 1 s on 4 vCPUs (Intel Xeon).", "r²SCAN+rVV10 single point, 118 runs: from 6 s (30 atoms, 10 k-points) to 19 s (30 atoms, 3×3×3 k-mesh) on 16 vCPUs, summing to 17 min.", "r²SCAN+rVV10 single point, 130 runs: from 6 s (18 atoms, 12 k-points) to 22 s (24 atoms, 12 k-points) on 4 vCPUs (AMD EPYC), summing to 31 min.", "r²SCAN DFPT permittivity and Born charges with their ground state (6 atoms, 128 k-points, further k-points of its own for the field's response): 16 s on 16 vCPUs (AMD EPYC).", "phono3py and FourPhonon, phonon Boltzmann transport with three-phonon scattering and randomly sampled four-phonon processes, after a fit of force constants to given forces (6 atoms, 2,090 three-phonon q-points): 5.1 min on 16 vCPUs (AMD EPYC).", "Together these used 8.1 vCPU-hours."]}}